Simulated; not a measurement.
{"formula": "SiO2", "space_group": "P3_221", "property": "point defect", "of": {"defect": "Se on O's site"}, "method": {"name": "HSE06 supercell at one k-point, with the atoms relaxed from where r²SCAN left them after a search in PBEsol, and corrected for its size", "program": "VASP 6.6.1, with our DFT code for the band gap and the permittivities, and pydefect 0.10.1 for the correction", "known_error": "This sort of defect wasn't checked systematically, but donors' levels deeper than 0.1 eV were 0.3 eV from measured ones on average, and anion vacancies' 0.5 eV; those tests had no relaxation in the hybrid. This method failed a later check on impurities of many sorts, though it would have passed without the cases in Ge. It missed 11 of 52 measured levels, and we allowed at most a fifth. With each missed one put at a band edge, it was off by 17% of the gap on average, and a guess of mid-gap by 24%. That leaves out 54 more, which it hadn't settled or hadn't been run for. Of the 33 in hosts other than Ge it missed 2, and was off by 9%, against that guess's 24%."}, "notes": ["Charges from +2 to −2 were calculated, in a supercell of 72 atoms whose images lie 9.8 Å apart. There, at one mean-value k-point, away from Γ, VASP relaxed 21 defect structures with PBEsol, and then, with r²SCAN, the best at each charge that the defect held. A relaxation stops, often at its first step in the second functional, once it is predicted to gain under 4 meV more in the first or 8 meV in the second, and that gain is counted. One that runs out of steps may have up to 50 meV left. The size correction (after Kumagai and Oba) uses a static permittivity of 4.4 to 4.6 by axis.", "An electron that might trap itself beside it wasn't sought.", "The remaining notes are on the crystal's structure and ground state.", "The gap in r²SCAN is typically 20 to 30% too narrow, by our tests."], "caution": "Some of these results are doubtful; see the notes after them.", "structure": {"cell": {"a": 4.923, "c": 5.418}, "sites": [["Si", "3a", 0.4693, 0, "2/3"], ["O", "6c", 0.1448, 0.7315, 0.5483]], "relaxed_in": "r²SCAN", "starting_structure": "a measured one from the Crystallography Open Database"}, "values": {"stable_charges": null, "transition_levels": null}, "ground_state": {"method": "r²SCAN", "program": "our DFT code", "energy_above_hull_meV_per_atom": 0, "magnetic_order": "none"}, "notes_on_the_results": {"notes": ["The defect's levels aren't settled, since at a charge of +2 and −2 the whole cell rearranged. Started from the same rearrangement, the perfect supercell gains nothing that matters in PBEsol, so the rearrangement is the defect's own, and reaches too far for this cell. The study goes on without counting those runs of the defect, so none of the numbers below is settled. That leaves no calculated state at a charge of −2, though one there may be stable. It may lie far lower, so any formation energy below may be far too high, and any charge beyond those that were calculated is a guess.", "VASP then relaxed the perfect cell and five of the defect's structures in HSE06, on the same lattice. The perfect cell's atoms moved by up to 0.02 Å, which gained 0.05 eV, and the defect's structures were given the same moves beforehand. The valence-band top is the perfect cell's highest level, moved by r²SCAN's step from its k-point to the true top. The gap of 7.81 eV is HSE06's by our DFT code on r²SCAN's structure, plus the 0.03 eV by which relaxing widened it at the cell's k-point.", "Its levels in HSE06 aren't settled, since not every run finished soundly.", "Counting from the valence-band top, the study from r²SCAN's energies, in HSE06's gap of 7.78 eV on r²SCAN's structure, has (+1/0) at 2.23 eV.", "These further numbers aren't settled. A state at a charge of +2 isn't counted, since in the hybrid even the atoms far from the defect moved a long way. States at a charge of +2 and −2 aren't counted, since the whole cell rearranged before the hybrid's own relaxation. If they are counted, then by HSE06's own states, at +2, +1, 0 and −2, (+2/+1) lies 0.46 eV above the valence-band top, (+1/0) lies 2.15 eV above the valence-band top, (0/−2) lies 0.36 eV below the conduction-band bottom and the uncounted state at a charge of +2 misses being stable by 0.02 eV.", "No functional gave this defect settled charges or levels, so there are none to compare."]}, "run_times": {"this_property": ["Our DFT code, r²SCAN single point (9 atoms, 5×5×5 k-mesh): 3 s on 4 vCPUs (AMD EPYC).", "Our DFT code, HSE06 single point with band energies (9 atoms, 4×4×4 k-mesh, bands at 3 k-points): 11 s on 16 vCPUs (AMD EPYC).", "Our DFT code, r²SCAN single point with band energies (9 atoms, 180 k-points, bands at 4 k-points): 4 s on 4 vCPUs (AMD EPYC).", "Our DFT code, r²SCAN DFPT Γ-point phonons, permittivity and Born charges with their ground state (9 atoms, 5×5×5 k-mesh, further k-points of its own for the field's response): 11 s on 16 vCPUs (AMD EPYC).", "pydefect, finite-size charge corrections, 26 runs: 1 to 3 s each on 4 vCPUs (AMD EPYC), summing to 49 s.", "Its runs, timed or not, include those on the perfect crystal, and the semilocal search for the defect's structures."]}}